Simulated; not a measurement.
{"material": "amorphous Hf₇₁Al₂₉ oxynitride with 30% N", "nominal_atomic_percent": {"Al": 11.1, "Hf": 27.17, "N": 18.52, "O": 43.21}, "how_its_cells_were_made": "The learned potential PET-MAD-S 1.6 cooled 6 melts of about 102 atoms (starting temperature 4000 to 4500 K) at 88 to 98 K/ps, with its pressure corrected to DFT's, to 45% of their starting temperature, and then to 300 K in a few ps. VASP, in r²SCAN+rVV10 without spin, then relaxed each glass's atoms and volume at 0 K. Springs kept the hot anions from pairing. So fast a quench leaves more disorder than a real glass has, and the composition may really crystallise or unmix.", "cell": "Number 1 of 6. One cell's values scatter about the glass's.", "atoms_in_the_cell": {"Al": 11, "Hf": 28, "N": 19, "O": 44}, "structure": {"method": "A learned potential's quench, last relaxed in r²SCAN+rVV10 by our DFT code.", "cubic_cell_side_angstrom": 10.708, "positions_angstrom": {"Al": [[6.27, 10.24, 3.04], [2.17, 0.73, 6.7], [7.12, 2.26, 8.45], [4.35, 2.76, 6.95], [7.48, 5.83, 6.14], [4.92, 5.91, 7.11], [6.71, 2.0, 5.36], [2.27, 10.32, 9.82], [8.93, 4.77, 8.51], [8.48, 4.89, 3.06], [5.34, 8.15, 5.16]], "Hf": [[8.78, 2.93, 0.24], [6.59, 7.29, 2.21], [1.34, 4.76, 4.11], [9.87, 2.7, 6.4], [2.81, 8.65, 6.73], [9.45, 10.49, 8.25], [7.44, 7.98, 8.49], [0.44, 10.3, 4.17], [3.15, 9.34, 3.47], [9.14, 6.98, 0.19], [1.53, 1.61, 1.46], [10.22, 10.08, 0.51], [4.29, 1.93, 10.38], [4.52, 8.46, 0.01], [2.34, 6.36, 9.09], [8.69, 1.46, 3.41], [3.68, 1.96, 3.72], [5.59, 10.52, 7.9], [10.3, 7.12, 6.79], [0.63, 4.69, 1.09], [3.75, 5.09, 1.28], [7.09, 10.4, 10.69], [1.45, 3.07, 8.96], [5.27, 4.79, 4.27], [1.75, 7.85, 1.23], [8.19, 9.57, 5.44], [6.09, 5.33, 9.92], [10.36, 7.29, 3.31]], "N": [[4.12, 6.28, 10.35], [6.15, 1.2, 9.65], [7.02, 6.91, 0.02], [5.37, 5.67, 2.47], [3.71, 8.28, 1.87], [9.66, 0.65, 5.14], [1.28, 8.66, 3.14], [5.99, 1.9, 7.01], [0.45, 6.47, 5.09], [1.88, 10.03, 5.57], [7.62, 3.77, 9.42], [7.48, 9.91, 7.38], [6.6, 8.65, 3.99], [6.51, 6.0, 7.98], [1.92, 5.92, 2.18], [8.69, 9.12, 9.85], [5.95, 9.11, 9.33], [8.46, 6.62, 2.34], [10.31, 8.22, 1.26]], "O": [[3.55, 2.15, 1.67], [1.29, 7.61, 7.73], [5.59, 2.76, 4.2], [4.58, 4.38, 6.36], [9.24, 6.54, 8.72], [8.83, 4.79, 6.72], [7.48, 0.46, 2.03], [3.72, 6.99, 7.63], [4.9, 9.23, 6.5], [0.43, 10.26, 9.36], [8.37, 3.25, 2.22], [2.07, 0.71, 3.33], [0.6, 3.38, 5.29], [1.51, 10.25, 0.87], [7.1, 0.48, 4.5], [2.57, 8.46, 9.98], [0.1, 2.71, 0.22], [3.37, 4.09, 3.86], [10.26, 5.04, 3.04], [1.2, 3.25, 2.56], [4.0, 10.54, 10.52], [7.38, 5.09, 4.46], [8.69, 1.64, 7.81], [6.13, 9.23, 1.38], [4.66, 0.18, 3.42], [2.27, 4.12, 10.7], [3.63, 2.6, 8.54], [3.32, 1.81, 5.83], [2.19, 1.48, 10.16], [9.95, 9.14, 6.86], [0.8, 6.41, 10.48], [2.04, 4.74, 8.07], [3.6, 7.94, 4.86], [5.08, 3.78, 0.21], [9.44, 4.91, 0.28], [8.17, 7.46, 6.31], [10.3, 3.68, 8.4], [2.99, 10.39, 7.99], [10.3, 0.68, 2.29], [9.55, 8.86, 4.16], [0.87, 1.65, 7.45], [5.67, 6.46, 5.57], [8.85, 0.91, 10.46], [8.27, 2.77, 5.0]]}}, "density": {"method": "The volume that VASP's r²SCAN+rVV10 gave after the learned potential's quench.", "known_error": "It was 4% from the measured density (root mean square) in 45 oxide glasses and dense films.", "g_per_cm3": 8.47}, "thermal_conductivity": {"method": "Calculated by the harmonic theory of Allen and Feldman, in r²SCAN+rVV10 without spin, by our plane-wave PAW DFT code. That relaxed the cell's atoms again at its volume, to 0.003 eV/Å, and found its force constants by perturbation theory, at 500 eV and Γ. They were interpolated to 4×4×4 wavevectors, with the long-ranged forces of the Born charges. A mode's diffusivity sums its couplings to the others by the heat flux, and we gave that sum's delta function a Gaussian's standard deviation of 1.2 meV, which is four spacings of the lower half of the modes. The modes have Bose–Einstein statistics, and the structure is frozen at every temperature. Anharmonicity, the long free paths of sound waves, any electrons' heat and a film's interfaces are left out.", "known_error": "It usually reads low, and it failed its check on films. For about 55 bulk oxide glasses at room temperature, it gave a median 0.8 of the measured value, and 0.65 to 1.1 for eight in ten. About a quarter of those were measured as diffusivities, which we multiplied by our own heat capacities. For 19 oxide and nitride films the median was 0.8 too, but that range was 0.5 to 1.6, and it predicted the changes between one laboratory's films no better than assuming none. In–Zn and In–Ga–Zn oxides read 0.45 to 0.75, and no oxide of Hf or Zr could be checked. Other temperatures are nearly unchecked, and the cold values can be much lower still, as Si₃N₄'s was at 100 K.", "at_300_k_w_per_m_k": 0.819, "along_x_y_and_z_at_300_k_w_per_m_k": [0.819, 0.823, 0.814], "by_temperature_w_per_m_k": {"100 K": 0.368, "150 K": 0.523, "200 K": 0.65, "250 K": 0.747, "300 K": 0.819, "400 K": 0.912, "500 K": 0.965, "600 K": 0.998}}, "dielectric_response": {"method": "Perturbation theory in r²SCAN+rVV10 by our DFT code, on a shifted 2×2×2 mesh, with the ions' part from the harmonic modes at Γ. One soft mode can dominate that part in a cell.", "known_error": "These weren't themselves checked against measurements. In 356 oxide cells both constants were a median 2% above those of a method in VASP, whose static constant erred by about 25% against measured oxides. That one was 1.6 to 1.8 times too high for five of nine films with much La or Zr, and only 0.4 to 0.6 of the four highest measured constants, those of Nb₂O₅, SrTa₂O₆, LaLuO₃ and a bismuth borate.", "electronic_dielectric_constant": 4.95, "static_dielectric_constant": 21.7, "mean_born_charges_e": {"Al": 2.94, "Hf": 4.8, "N": -3.06, "O": -2.47}}, "run_times": ["r²SCAN+rVV10 relaxation, perturbation theory with a field and Allen–Feldman sums in our DFT code (102 atoms): 874 s on 16 vCPUs (AMD EPYC)."]}